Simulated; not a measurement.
{"title": "Diffusion of La through Nb₄N₃, by Nb vacancies", "series": ["Guests in Nb₄N₃, on the Nb site", "La in conducting nitrides, on a metal's site"], "method": "Plane-wave PAW DFT in our DFT code, in a neutral periodic cell of the ideal crystal, of fixed size, at 0 K, with no zero-point energy or spin–orbit coupling. The learned potential PET-OMat-S 1.0 proposed starting structures, and gives none of the values. r²SCAN relaxed them with quicker settings: a 2×2×2 k-mesh, a smearing of 0.2 eV, coarser grids, larger cores for a host's late metals, and plane waves that fade out around 390 eV. r²SCAN's energies are single points at those structures, on a 6×6×6 mesh (interpolated from a coarser one) with that cutoff at 510 eV and a search for lower electronic and magnetic states, and are extrapolated from a smearing of 0.1 eV to none. PBEsol, RPBE and optB86b-vdW gave single points on the coarse mesh, with spin only where r²SCAN has moments and with those structures stretched to each one's own lattice, and take r²SCAN's correction for the mesh.", "search": "The potential found 23 forms and tried 78 paths between them. r²SCAN then made 17 relaxations, screened the saddles that could matter by single points, and made 12 climbing-image elastic bands, from bent starts. No saddle's vibrations were calculated. The search allows one vacancy, within 5.5 Å of the guest, and at most one host atom on a wrong site, so it leaves out clusters of vacancies. This is diffusion through the perfect lattice, while in a real film grain boundaries are often much faster.", "definitions": "The migration barrier is the highest saddle of the lowest path found on which the guest can travel without end, over the defect's lowest form. The pair has to travel as a whole, so the vacancy must also get round the guest, or leave it and come back. A binding energy is positive where the two attract. The activation energies are the highest saddle over the lone guest on its site, with and without the cost of making the vacancy, and hold at low temperature while few guests are paired. But where a vacancy costs less than the binding energy, most guests on these sites are paired in equilibrium, so the one with equilibrium vacancies counts from the pair, and equals the migration barrier. Clusters aren't allowed for. A guest that prefers another sort of site has to pay that difference too. A removed host atom goes to a reservoir at either of two limits. Each is where the host meets that pure element (body-centred cubic Nb; N₂ gas) or, if that comes first, where the other element's vacancies cost nothing. Each method has its own limits, which are named as in r²SCAN. These are outer bounds, which ignore antisites, the host's other compounds and any that the guest would form. A relaxation volume is by how much the defect would swell the crystal at a fixed shape (which the bulk modulus also assumes), and directions are on the conventional cell's three axes.", "known_errors": "Against measurements, the main method's activation energies with equilibrium vacancies, taken at a pure element's chemical potential or midway between the two and not at these records' narrower limits, were 51% off on average (2.25 eV, and at worst 101% too high, for Mo in MoSi₂) for 10 cases in TiC, ZrC, NbC, NiAl, MoSi₂, TiSi₂, CoSi₂ and TiN, and 9 were too high. That misses our mark for the values. The other functionals erred alike. The cell's size and the search's limits explain a part. The rest, which wasn't tested, is probably that real samples are off stoichiometry, and diffuse by clusters of defects or along boundaries. So diffusion in a real film may be many decades faster. The barrier wasn't checked apart from the other terms. In tests, a final mesh 1.6 times as dense moved 9 barriers by 0.01 eV on average (0.4% of their size, and 0.03 eV at most), and 21 vacancies' formation energies by 0.03 eV on average (1.4% of their size, and 0.13 eV at most). Cells of twice the size moved 14 barriers by 0.09 eV on average (3.0% of their size, and 0.39 eV at most), and 12 vacancies' formation energies by 0.07 eV on average (2.3% of their size, and 0.29 eV at most). VASP in our DFT code's place moved 7 barriers by 0.01 eV on average (0.3% of their size, and 0.02 eV at most), and 4 vacancies' formation energies by 0.01 eV on average (0.3% of their size, and 0.02 eV at most). The search can miss a lower path or form. Of 53 routes that a test searched again, twice as hard and with other potentials, 4 ended with a saddle or a resting form over 0.1 eV lower, and 2 with one that much higher, by up to 23% of the barrier. Binding energies are less sure in proportion. The denser mesh moved 7 of them by 0.03 eV on average (9% of their size, and 0.06 eV at most), and the larger cells moved 10 by 0.04 eV (10%, and 0.14 eV at most).", "host": {"name": "Nb₄N₃", "structure": "Nb₄N₃ type, which is rock salt with ordered vacancies on a quarter of the nitrogen sites", "space_group": "I4/mmm (139)", "r²SCAN lattice constants, Å": [4.396, 4.396, 8.615], "r²SCAN bulk modulus, GPa": 299, "supercell": "112 sites, at least 12.31 Å from their images", "formation energy, eV per atom": {"r²SCAN": -1.13, "PBEsol": -1.17, "RPBE": -0.84, "optB86b-vdW": -1.16}, "r²SCAN mean Bader charges, e": {"Nb": 1.36, "N": -1.82}, "r²SCAN chemical potentials, in eV from the pure elements'": {"Nb-rich (where N vacancies cost nothing)": {"Nb": -0.1, "N": -2.51}, "N-rich (where Nb vacancies cost nothing)": {"Nb": -1.73, "N": -0.34}}}, "values": {"migration barrier, eV": {"r²SCAN": 3.34, "PBEsol": 3.41, "RPBE": 3.09, "optB86b-vdW": 3.26}, "vacancy's formation energy, eV": {"against pure Nb": {"r²SCAN": 1.73, "PBEsol": 2.21, "RPBE": 1.45, "optB86b-vdW": 2.07}, "Nb-rich (where N vacancies cost nothing)": {"r²SCAN": 1.63, "PBEsol": 2.2, "RPBE": 1.37, "optB86b-vdW": 2.05}, "N-rich (where Nb vacancies cost nothing)": {"r²SCAN": 0.0, "PBEsol": 0.16, "RPBE": 0.0, "optB86b-vdW": 0.04}}, "activation energy with equilibrium vacancies, eV": {"Nb-rich (where N vacancies cost nothing)": {"r²SCAN": 4.86, "PBEsol": 5.38, "RPBE": 4.37, "optB86b-vdW": 5.16}, "N-rich (where Nb vacancies cost nothing)": {"r²SCAN": 3.34, "PBEsol": 3.41, "RPBE": 3.09, "optB86b-vdW": 3.26}}, "binding energy of the lowest pair, eV": {"r²SCAN": 0.11, "PBEsol": 0.23, "RPBE": 0.09, "optB86b-vdW": 0.15}, "activation energy at a fixed concentration of vacancies, eV": {"r²SCAN": 3.23, "PBEsol": 3.18, "RPBE": 3.0, "optB86b-vdW": 3.11}, "the path's highest hop that moves the guest": {"in which": "the guest moves 2.83 Å", "its top over the lowest pair, eV": {"r²SCAN": 2.99, "PBEsol": 3.2, "RPBE": 2.82, "optB86b-vdW": 3.08}}, "directions": "That barrier is for travel within the (0 0 1) plane or any equivalent. A vacancy that goes further than 5.5 Å from the guest wasn't tried, and might open more directions at that barrier.", "migration barrier in all three dimensions (an upper bound), eV": {"r²SCAN": 4.56, "PBEsol": 4.7, "RPBE": 4.29, "optB86b-vdW": 4.54}, "agreement": "r²SCAN, PBEsol, RPBE and optB86b-vdW put the migration barrier from 3.09 to 3.41 eV, a spread of 10% of r²SCAN's value."}, "rates": {"about": "Each is log₁₀ of a rate in s⁻¹, as ν exp(−E/kT) with that functional's energy. ν is 4.3 THz, the frequency in a sine-shaped well of the limiting hop's r²SCAN height, length and mass. That leaves out the entropy and the number of equivalent hops, which can add two or more decades, and an error of 0.1 eV is 0.75 decades at 400 °C.", "one pair's passages over the highest saddle": {"100 °C": {"r²SCAN": -32.4, "PBEsol": -33.5, "RPBE": -29.1, "optB86b-vdW": -31.4}, "400 °C": {"r²SCAN": -12.4, "PBEsol": -12.9, "RPBE": -10.5, "optB86b-vdW": -11.8}, "800 °C": {"r²SCAN": -3.0, "PBEsol": -3.4, "RPBE": -1.9, "optB86b-vdW": -2.7}}}, "the lowest form, in r²SCAN": {"form": "The guest is on a site of Nb, 0.21 Å from its centre. Empty site: Nb (3.0 Å from the guest).", "guest's nearest atoms' distances, Å": {"N": [2.33, 2.34, 2.43, 2.44, 2.44], "Nb": [3.0, 3.0]}, "guest's Bader charge, e": 1.47, "guest's Bader volume, Å³": 16.6, "guest's moment, μB": 0.0, "relaxation volume, Å³": 9.2, "atoms around the guest (x y z from it, Å)": "N 0.26 -2.31 0.21; N -2.31 0.26 0.21; N 0.08 0.08 2.43; N 2.43 0.09 0.21; N 0.09 2.43 0.21; Nb 0.09 -2.25 -1.99; Nb -2.25 0.09 -1.99; Nb 0.11 2.41 -1.97; Nb 2.41 0.11 -1.97; Nb 0.17 -2.14 2.39; Nb -2.14 0.17 2.39; Nb 2.41 -2.14 0.28; Nb -2.14 2.41 0.28; Nb 2.31 2.31 0.27; Nb 2.31 0.09 2.37; Nb 0.09 2.31 2.37"}, "the highest saddle, in r²SCAN": {"on a hop in which": "an atom of Nb moves 3.09 Å", "that atom's nearest atoms' distances, Å": {"N": [2.09, 2.27, 2.69], "Nb": [2.52]}, "guest's nearest atoms' distances, Å": {"N": [2.36, 2.37, 2.39, 2.42, 2.42], "Nb": [3.03]}, "guest's Bader charge, e": 1.43, "guest's Bader volume, Å³": 16.4, "guest's moment, μB": 0.0, "relaxation volume, Å³": 10.6, "atoms around the guest (x y z from it, Å)": "N -2.35 -0.10 0.19; N 0.21 2.36 0.13; N 2.38 -0.04 0.20; N 0.04 -2.41 0.17; N 0.04 -0.13 2.42; Nb -2.28 -0.03 -1.99; Nb 0.04 2.27 -2.07; Nb -1.49 2.34 1.33; Nb 2.35 -0.06 -2.00; Nb 0.05 -2.39 -2.02; Nb 2.32 2.19 0.17; Nb -2.20 -2.33 0.25; Nb 2.27 -2.28 0.26; Nb 2.21 -0.14 2.36; Nb -2.18 -0.16 2.39; Nb 0.05 -2.31 2.34"}, "path": {"about": "Energies here are r²SCAN's with the quicker settings, over form A, which is the lowest with the final ones. These hops can be repeated without end, and each round advances the guest by 2.2 Å along [1 0 0] on average.", "forms": {"A": {"energy, eV": 0.0, "form": "The guest is on a site of Nb, 0.21 Å from its centre. Empty site: Nb (3.0 Å from the guest)."}, "B": {"energy, eV": 0.98, "form": "The guest is on a site of Nb, 0.06 Å from its centre. Empty site: Nb (3.2 Å from the guest)."}}, "hops": [{"from": "A", "to": "B", "in which": "an atom of Nb moves 3.09 Å", "top, eV": 3.36}, {"from": "B", "to": "A", "in which": "an atom of Nb moves 3.09 Å", "top, eV": 3.36}, {"from": "A", "to": "A", "in which": "the guest moves 2.83 Å", "top, eV": 2.99}]}, "run_times": ["r²SCAN relaxation of the perfect supercell, in our DFT code (112 atoms): 61 s on 16 vCPUs (AMD EPYC).", "r²SCAN single points at the full cutoff, on the fine mesh with a search for lower electronic states, and on the coarse mesh, in our DFT code, 2 runs (111 to 112 atoms): 877 to 1,091 s each on 16 vCPUs (AMD EPYC).", "single points in PBEsol, RPBE, optB86b-vdW, in our DFT code, 2 runs (111 to 112 atoms): 123 to 143 s each on 8 vCPUs (AMD EPYC).", "relaxations of a reference crystal or molecule in each functional, in our DFT code, 8 runs (1 to 7 atoms): 7 to 106 s each on 8 vCPUs (AMD EPYC).", "a search for forms and paths with the learned potential PET-OMat-S 1.0, which only proposes structures (111 atoms): 609 s on 8 vCPUs (AMD EPYC).", "a stretch of the search for the lowest path, which is many r²SCAN relaxations and elastic bands, in our DFT code (111 atoms): 283 s on one H100.", "r²SCAN single points at the full cutoff, on the fine mesh with a search for lower electronic states, and on the coarse mesh, in our DFT code, 8 runs (111 to 112 atoms): 41 to 61 s each on one H100.", "single points in PBEsol, RPBE, optB86b-vdW, in our DFT code, 2 runs (111 to 112 atoms): 14 to 40 s each on one H100.", "a search for single sites' forms with the learned potential PET-OMat-S 1.0, which only proposes structures, 2 runs (111 to 112 atoms): 69 to 933 s each on 4 vCPUs (AMD EPYC, Intel Xeon).", "r²SCAN relaxations of one site, in our DFT code, 2 runs (111 to 112 atoms): 218 to 590 s each on 8 vCPUs (AMD EPYC, AMD EPYC 9755)."]}